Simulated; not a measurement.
{"formula": "Na2FeO4", "space_group": "Cmcm", "property": "magnetic ordering temperature, exchange couplings and magnons", "method": {"name": "r²SCAN+U (U = 2.5 eV on Fe) fit to collinear orders' energies, with a classical Monte Carlo", "program": "The DFT code and UppASD 6.0.2", "known_error": "On oxides and fluorides with a U it was mostly too low, and came within a quarter of the measured ordering temperature for 7 of 9 in our first test but only 1 of 11 in a second, where it gave 0.1 to 2 times the measured one, and it was far too high for a ferromagnetic iodide."}, "notes": ["The couplings are from the energies of collinear orders, with the relaxed crystal held. 16 runs were made, in cells of up to 28 atoms. The k-meshes have 24 to 48 points.", "The magnons are from linear spin-wave theory without anisotropy.", "The Curie–Weiss temperature is much rougher than an ordering temperature, and can have the wrong sign where couplings compete.", "A coupling's neighbours are the number of such pairs that an atom of its first site has, on average.", "With the same couplings, quantum spins S would have mean-field and Curie–Weiss temperatures (S + 1)/S times as large as these classical ones.", "With a U the couplings and magnons may still be too strong. Classical spins order too low, which can hide that in the temperature.", "The remaining notes are on the crystal's structure and ground state.", "In our tests on oxides, the gap in r²SCAN with a U missed measured ones by 0.5 eV on average, and was about as often too wide as too narrow.", "r²SCAN+U can choose the wrong magnetic order, or give one to a crystal that really has none."], "structure": {"cell": {"a": 5.76, "b": 9.134, "c": 7.121}, "sites": [["Na", "4a", 0, 0, 0], ["Na", "4c", 0, 0.315, 0.25], ["Fe", "4c", 0, 0.6465, 0.25], ["O", "8f", 0, 0.2498, 0.564], ["O", "8g", 0.2325, 0.5408, 0.25]], "relaxed_in": "r²SCAN+U (U = 2.5 eV on Fe)", "starting_structure": "a calculated one from the Materials Project"}, "values": {"neel_temperature_K": 12, "mean_field_temperature_K": 19, "curie_weiss_temperature_K": -4.5, "model_keeps_the_order": true, "magnon_bandwidth_meV": 7.8, "fastest_magnon_speed_km_per_s": 2.1, "slowest_magnon_speed_km_per_s": 0.54, "mean_spins_with_what_they_induce_μB": {"Fe": 2.0}, "chief_couplings": [{"pair": "Fe–Fe", "distance_Å": 4.45, "neighbours": 2, "spins": "opposed", "J_meV": -1.25}, {"pair": "Fe–Fe", "distance_Å": 4.95, "neighbours": 4, "spins": "opposed", "J_meV": -0.17}, {"pair": "Fe–Fe", "distance_Å": 5.4, "neighbours": 4, "spins": "parallel", "J_meV": 0.6}, {"pair": "Fe–Fe", "distance_Å": 5.76, "neighbours": 2, "spins": "parallel", "J_meV": -0.26}, {"pair": "Fe–Fe", "distance_Å": 7.28, "neighbours": 4, "spins": "opposed", "J_meV": 0.03}]}, "ground_state": {"method": "r²SCAN+U", "program": "dft", "energy_above_hull_meV_per_atom": 127, "magnetic_order": "antiferromagnetic"}, "notes_on_the_results": {"notes": ["They are fitted to E = −Σ J e·e over pairs of unit vectors, so a positive J favours parallel spins. There are 7 couplings, out to 8.9 Å, which take in those of longer bonds. Of the couplings, 2 are too small to tell from none, and taken as none. The fit has no separate term for 2 bonds within that reach, the shortest at 7.37 Å, so their couplings are either missing or taken in by others. The fit misses the energies by 0.01 meV per spin, where those energies span 4.8 meV per spin.", "All of one atom's couplings add up to: Fe +4.91 meV. In such a sum each counts as positive where it favours this order. In the model, parallel spins lie 3.0 meV per spin above this order, with the structure held.", "In the model this order is stable against every small turn, so no spiral, canting or other order lies lower."]}, "run_times": {"this_property": ["r²SCAN+U single point, 9 runs (spin-polarised): from 16 s (14 atoms, 48 k-points) to 40 s (28 atoms, 24 k-points) on 4 vCPUs (AMD EPYC), summing to 3.8 min.", "r²SCAN+U single point, 7 runs (28 atoms, spin-polarised): from 7 s (30 k-points) to 14 s (36 k-points) on 16 vCPUs (AMD EPYC), summing to 71 s.", "UppASD, classical Heisenberg Monte Carlo temperature scan with the model's ground state and spin waves (2 spins and 16 couplings per cell, supercells of some thousands of spins): 20 s on 16 vCPUs (AMD EPYC).", "Together these used 40 vCPU-minutes."]}}